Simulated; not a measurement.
{"formula": "Cs2AuH5", "space_group": "I4mm", "property": "lattice thermal conductivity", "of": {"temperature_K": 300}, "method": {"name": "the phonons' Boltzmann equation with three-phonon, four-phonon and isotope scattering, and wave-like tunnelling between branches, on forces from r²SCAN", "program": "The DFT code, phono3py 4.13 and FourPhonon 1.3, with our own scripts for the force constants", "known_error": "In our tests near 300 K, some in PBEsol, crystals that were too anharmonic for this method or had imaginary modes came out at 0.3 to 4 times the measured value."}, "notes": ["The crystal is taken as perfectly ordered, and any mixing of its elements on one kind of site, as in a solid solution, would usually lower the conductivity, and greatly if their masses differ widely.", "Wavevectors q are in the reciprocal axes of the conventional cell.", "The values leave out spin–orbit coupling.", "The remaining notes are on the crystal's structure and ground state.", "The gap in r²SCAN is typically 20 to 30% too narrow, by our tests."], "caution": "Some of these results are doubtful; see the notes after them.", "structure": {"cell": {"a": 6.28, "c": 9.416}, "sites": [["Cs", "4b", 0, 0.5, 0], ["Au", "2a", 0, 0, 0.2383], ["H", "2a", 0, 0, 0.0325], ["H", "8c", 0.1836, 0.1836, 0.2534]], "relaxed_in": "r²SCAN", "starting_structure": "a calculated one from the Alexandria database"}, "values": {"conductivity_W_per_m_K": null}, "ground_state": {"method": "r²SCAN", "program": "dft", "energy_above_hull_meV_per_atom": 8, "magnetic_order": "none"}, "notes_on_the_results": {"notes": ["The conductivity isn't settled, since the calculation gives its phonons a mean width of 19.5% of their frequencies, counting none as over 100%, which is too wide for the method, whose limit is 8%. That width may be the method's error, since the crystal has stiff bonds, with phonons up to 2076 cm⁻¹, and where such bonds swing, as in a molecular ion, this method can overstate four-phonon scattering. Without four-phonon scattering, whose calculated rates are unsure once they are so high, the mean width would be 2.1%. The fitted force constants give no imaginary phonon.", "The solution itself came to 1.94 W/(m K), as a mean over directions. That and the figures below may be far off, and count as no values. In our tests, crystals that were too anharmonic mostly came out at 0.4 to 0.9 times their measured conductivities, but CuI at 4 times. The force constants were fitted to the forces in 140 randomly displaced supercells, with Born charges found by perturbation theory with r²SCAN.", "By direction, the solution came to 2.28 W/(m K) in the plane of a and b, and 1.28 along c.", "The heat capacity is 1.06 MJ/(m³ K). In displacements as large as classical thermal motion's, the cubic forces are 25% of the harmonic ones. The strongest bonds set that figure, which says little of a loosely held atom. Over all the modes, most of which carry little heat, the phonons' widths are on average 19.5% of their frequencies, and would be 2.1% without four-phonon scattering. Four-phonon collisions make 19% of the scattering of those that carry the heat.", "Half of the heat is carried by phonons below 26 cm⁻¹, and nine tenths below 46, in a spectrum that reaches 2076 and whose widest gap runs from 1056 to 1753. Half is carried by free paths of over 16 nm, in modes that hold 3.1% of the heat capacity. Half is carried by phonons that are faster than 1.1 km/s, and half by those that live longer than 13 ps. These medians follow whichever modes still carry the heat, so more scattering can raise them.", "By frequency, in steps of 10 cm⁻¹ from zero, the shares of the heat are 11, 23, 29, 20, 10 and 4%, with 3% above 60. By branch, counted from the lowest at each wavevector, the first 6 carry 33, 24, 30, 4, 2 and 4%, and the other 18 together 3%.", "These are the 8 modes with the largest shares of the heat on this mesh of 1,134 wavevectors, each with its number of equivalent wavevectors, its frequency, speed and lifetime, and their joint share: branch 1 at q = (1/9, 0, 0), ×4, 7 cm⁻¹, 1.1 km/s, 210 ps, 4.0%; branch 3 at q = (1/9, 0, 0), ×4, 12 cm⁻¹, 2.0 km/s, 49 ps, 2.8%; branch 1 at q = (1/9, 0, 1/7), ×8, 8 cm⁻¹, 1.0 km/s, 100 ps, 2.5%; branch 3 at q = (1/9, 0, 1/7), ×8, 17 cm⁻¹, 2.1 km/s, 20 ps, 2.1%; branch 3 at q = (1/9, 1/9, 0), ×4, 17 cm⁻¹, 2.0 km/s, 42 ps, 2.1%; branch 3 at q = (1/9, 1/9, 1/7), ×8, 20 cm⁻¹, 2.0 km/s, 19 ps, 1.6%; branch 2 at q = (1/9, 0, 1/7), ×8, 9 cm⁻¹, 1.1 km/s, 52 ps, 1.6%; branch 3 at q = (0, 0, 1/7), ×2, 11 cm⁻¹, 2.2 km/s, 56 ps, 1.6%. The modes nearest Γ also stand for the longer waves that the mesh misses, so their shares, and those of the lowest frequencies, depend on the mesh. The four-phonon rates are sampled at random, so the lifetime and share of a mode that is scattered mostly that way can be far off.", "It would be 18% higher without four-phonon scattering, the same with one isotope of each element, and 2% lower by relaxation times, which treat every collision as resisting the flow. Tunnelling between modes gives 46% of it, or 0.89 W/(m K), which is left out of the shares of the heat above. Our own correction for the longest sound waves, which phono3py's mesh samples poorly, gives 5% of the conductivity. In grains of 100 nm, whose walls scatter every phonon, it is 1.71 W/(m K), or 88% as much. That includes 0.89 W/(m K) of tunnelling, which was calculated again with the walls' scattering added to the modes' widths. Of the heat in those grains, tunnelling aside, half is carried below 28 cm⁻¹ and nine tenths below 48, and the lowest three branches carry 85%. With tunnelling, the conductivity within such a grain is 2.05 W/(m K) along a, 2.05 along b and 1.05 along c. Tunnelling isn't calculated again for the mean values without four-phonon scattering and with one isotope of each element, but is held at 0.89 W/(m K).", "By the fitted force constants, the lowest optical mode at Γ is 49 cm⁻¹, moving the atoms mostly perpendicular to c, with 81% of its kinetic energy on Cs and 19% on Au; and the lowest mode of the waves that double the cell, at q = (1/2, 0, 1/2), is 23 cm⁻¹, with 50% of its kinetic energy on Cs and 49% on Au. Under 40 cm⁻¹ the fit can be off by tens of cm⁻¹, and can hide a weak instability. A mode can be low because its atoms are heavy, so these shares needn't show which atom is held most loosely.", "At 300 K its phonons are strongly damped. Heat then also shifts their frequencies, which is left out, and can change the value by a third or more. The widths and the four-phonon share may be too high, and the conductivity too low, since the crystal has stiff bonds, with phonons up to 2076 cm⁻¹, and where such bonds swing, as in a molecular ion, this method can overstate four-phonon scattering. Hydrogen's zero-point motion is large, and its effect on the force constants is left out. In our test, r²SCAN gave LiH 1.5 times its measured conductivity, and NaH 3 times a pressed pellet's.", "A separate calculation of its harmonic spectrum, by frozen waves, found no imaginary mode at its own wavevectors."]}, "run_times": {"this_property": ["Drawing of randomly displaced supercells: 1 s on 4 vCPUs (Intel Xeon).", "r²SCAN single point, 70 runs: from 6 s to 30 s (both of those: 32 atoms, 12 k-points) on 16 vCPUs (Intel Xeon), summing to 14 min.", "r²SCAN single point, 74 runs: from 13 s (24 atoms, 9 k-points) to 48 s (40 atoms, 6 k-points) on 4 vCPUs (Intel Xeon), summing to 32 min.", "r²SCAN DFPT permittivity and Born charges with their ground state (8 atoms, 75 k-points, further k-points of its own for the field's response): 25 s on 4 vCPUs (Intel Xeon).", "phono3py and FourPhonon, phonon Boltzmann transport with three-phonon scattering and randomly sampled four-phonon processes, after a fit of force constants to given forces (8 atoms, 1,134 three-phonon q-points): 2.3 min on 16 vCPUs (AMD EPYC).", "Together these used 6.6 vCPU-hours."]}}